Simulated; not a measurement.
{"material": "amorphous Mg₀.₇Hf₀.₃O₁.₃ on Si", "family": "amorphous insulators on silicon, germanium and other cubic channels", "design": {"channel": "Si", "host": "Mg", "guest": "Hf", "share": 0.3, "nitrogen": 0}, "what": "one periodic stack of amorphous Mg₀.₇Hf₀.₃O₁.₃ and Si(001), with two interfaces", "formula": "Hf17Mg39O89Si88", "method": "A stack is periodic, with two abrupt interfaces on Si(001), and has no native oxide, interlayer, hydrogen or fixed charge. The insulator has just enough extra anions to take the electrons of the faces' cut bonds. The insulator was melted and quenched between the faces by the learned potential PET-MAD, with every mass set to 25 u, under restraints that keep the channel whole, its back bonds free of anions, the anions apart and the film unpolarised. Then r²SCAN relaxed it for up to about eight steps at one k-point, with the channel's inner planes held, and lined up the two sides by the potentials at their atoms. The insulator's edges are medians over 6 cells of the glass alone, which PET-MAD quenched and r²SCAN relaxed. They are from PBE0 with 1/ε∞ of exact exchange, in one snapshot of PET-MAD's zero-point and 300 K vibrations. The channel's edges are HSE06's at r²SCAN's lattice, with the valence edge raised as spin–orbit coupling raises r²SCAN's. The code is our DFT code, but for the channel's lattice and spin–orbit shift and the glass's ε∞, which are VASP's.", "check_against_measurements": {"summary": "This method failed its check, against internal photoemission from one group on 12 channels and photoemission from seven groups on silicon. Between channels, a change in the insulator's conduction edge over the channel's valence edge was 0.68 eV off (root mean square), where 0.5 was allowed and predicting no change gives 0.70. A change of insulator was 0.69 eV off for electrons, against 0.64, and 0.87 for holes, against 0.92. Without silica, both were about twice as far off as predicting no change. Against internal photoemission, the conduction edges of insulators other than silica lay 0.5 eV too low on silicon, on average, and 0.5 eV too high on germanium. Barriers for holes were 0.7 eV too high on average, and Al₂O₃'s and HfO₂'s on silicon 0.9 to 2.3 eV too high. Nine of the alloy channels weren't compared, SiGe among them. The channel's gap, which the barrier for electrons subtracts, is unchecked, as are the density, the permittivity and the bonds.", "properties": {}}, "caveats": ["The potential feels no long-range field, and it sets where the ions near the interface end up, and so the interface's dipole. Melting eight pairs again in r²SCAN moved their mean barriers by up to 0.7 eV, and the standard errors leave that out.", "A stack has a gap if r²SCAN gives it over 0.3 eV at its one k-point. The others are averaged in, and the mean is unsound if they are the majority.", "By our own rule, a cell is partly crystallised if its cations' strongest Bragg peak is over half a perfect crystal's. Glassy ones have 0.15 to 0.4 of it, and some lie between.", "The hybrid's gaps of these glasses can miss those of real films by about 2 eV either way. Silica's is 9.9 eV against a measured 8.9 (Afanas'ev and Stesmans, 2000)."], "against_photoemission": "This very pair wasn't compared. In the check's MgO on Si, the insulator's conduction edge over the channel's valence edge is 0.80 eV below one group's measured value, and the barrier for holes is 0.31 eV above what follows from that group's gap of the insulator. This design may miss by another amount.", "this_stack": {"electron_barrier_ev": 1.806, "hole_barrier_ev": 3.073, "r2scan_gap_at_one_k_point_ev": 1.262}, "mean_of_all_stacks": {"electron_barrier_ev": 1.671, "hole_barrier_ev": 3.21, "percent_with_a_gap": 90.0}, "partly_crystallised": false, "strongest_bragg_peak_of_the_cations": 0.299, "mean_atom_of_the_channel_faces": {"bonds_to_insulator_anions": 2.0, "bonds_to_insulator_cations": 0.188, "bonds_along_the_face": 0.0, "share_with_under_four_bonds": 0.0}, "largest_force_left_ev_angstrom": 0.061, "quench_ps": 14.1, "structure_from_learned_potential": {"lattice_angstrom": [[10.88, 0.0, 0.0], [0.0, 10.88, 0.0], [0.0, 0.0, 31.124]], "sites_fractional": [["Si", 0.9839, 0.978, 0.4402], ["Si", 0.2783, 0.2809, 0.44], ["Si", 0.9723, 0.4788, 0.438], ["Si", 0.2643, 0.7684, 0.4277], ["Si", 0.4784, 0.9839, 0.4386], ["Si", 0.7732, 0.2629, 0.441], ["Si", 0.4916, 0.4934, 0.4325], ["Si", 0.7641, 0.769, 0.4378], ["Si", 0.1244, 0.3759, 0.3965], ["Si", 0.3741, 0.1293, 0.3958], ["Si", 0.1182, 0.8795, 0.391], ["Si", 0.3783, 0.626, 0.3888], ["Si", 0.6309, 0.3697, 0.395], ["Si", 0.8799, 0.1245, 0.3963], ["Si", 0.6232, 0.8787, 0.395], ["Si", 0.8709, 0.6244, 0.3948], ["Si", 0.003, 0.2491, 0.3512], ["Si", 0.2493, 0.0056, 0.3501], ["Si", 0.9972, 0.747, 0.3495], ["Si", 0.2464, 0.4983, 0.3496], ["Si", 0.5016, 0.2491, 0.3507], ["Si", 0.7514, 0.0028, 0.3512], ["Si", 0.5049, 0.7538, 0.3486], ["Si", 0.7482, 0.4997, 0.3501], ["Si", 0.125, 0.125, 0.3059], ["Si", 0.375, 0.375, 0.3059], ["Si", 0.125, 0.625, 0.3059], ["Si", 0.375, 0.875, 0.3059], ["Si", 0.625, 0.125, 0.3059], ["Si", 0.875, 0.375, 0.3059], ["Si", 0.625, 0.625, 0.3059], ["Si", 0.875, 0.875, 0.3059], ["Si", 0.0, 0.0, 0.2622], ["Si", 0.25, 0.25, 0.2622], ["Si", 0.0, 0.5, 0.2622], ["Si", 0.25, 0.75, 0.2622], ["Si", 0.5, 0.0, 0.2622], ["Si", 0.75, 0.25, 0.2622], ["Si", 0.5, 0.5, 0.2622], ["Si", 0.75, 0.75, 0.2622], ["Si", 0.125, 0.375, 0.2185], ["Si", 0.375, 0.125, 0.2185], ["Si", 0.125, 0.875, 0.2185], ["Si", 0.375, 0.625, 0.2185], ["Si", 0.625, 0.375, 0.2185], ["Si", 0.875, 0.125, 0.2185], ["Si", 0.625, 0.875, 0.2185], ["Si", 0.875, 0.625, 0.2185], ["Si", 0.0, 0.25, 0.1748], ["Si", 0.25, 0.0, 0.1748], ["Si", 0.0, 0.75, 0.1748], ["Si", 0.25, 0.5, 0.1748], ["Si", 0.5, 0.25, 0.1748], ["Si", 0.75, 0.0, 0.1748], ["Si", 0.5, 0.75, 0.1748], ["Si", 0.75, 0.5, 0.1748], ["Si", 0.125, 0.125, 0.1311], ["Si", 0.375, 0.375, 0.1311], ["Si", 0.125, 0.625, 0.1311], ["Si", 0.375, 0.875, 0.1311], ["Si", 0.625, 0.125, 0.1311], ["Si", 0.875, 0.375, 0.1311], ["Si", 0.625, 0.625, 0.1311], ["Si", 0.875, 0.875, 0.1311], ["Si", 0.9969, 0.0053, 0.0854], ["Si", 0.2486, 0.2514, 0.0899], ["Si", 0.9996, 0.5019, 0.0852], ["Si", 0.2507, 0.7499, 0.0853], ["Si", 0.503, 0.9958, 0.087], ["Si", 0.7514, 0.2496, 0.0853], ["Si", 0.4986, 0.5012, 0.0874], ["Si", 0.7538, 0.7461, 0.0878], ["Si", 0.1322, 0.3758, 0.0442], ["Si", 0.3708, 0.1244, 0.0479], ["Si", 0.127, 0.8805, 0.0426], ["Si", 0.3788, 0.6249, 0.041], ["Si", 0.6216, 0.3752, 0.0436], ["Si", 0.8746, 0.132, 0.0373], ["Si", 0.6293, 0.8659, 0.0437], ["Si", 0.8756, 0.6291, 0.0398], ["Si", 0.0333, 0.2402, 0.9967], ["Si", 0.2342, 0.027, 0.9999], ["Si", 0.9848, 0.7815, 0.9979], ["Si", 0.2782, 0.4748, 0.999], ["Si", 0.4764, 0.2597, 0.0036], ["Si", 0.766, 0.9745, 0.9989], ["Si", 0.5199, 0.7293, 0.9959], ["Si", 0.7247, 0.5184, 0.9997], ["O", 0.9852, 0.7984, 0.5312], ["Mg", 0.3399, 0.8199, 0.5061], ["Hf", 0.9215, 0.9896, 0.7472], ["O", 0.4869, 0.8325, 0.8078], ["Hf", 0.9773, 0.4128, 0.6921], ["O", 0.0906, 0.5523, 0.7035], ["O", 0.5112, 0.1822, 0.9611], ["O", 0.9314, 0.1288, 0.7903], ["O", 0.5588, 0.4159, 0.8834], ["O", 0.2475, 0.2455, 0.4894], ["O", 0.5063, 0.968, 0.8955], ["O", 0.2084, 0.799, 0.6763], ["O", 0.0985, 0.9631, 0.7873], ["Mg", 0.3417, 0.6331, 0.5767], ["Mg", 0.1666, 0.3697, 0.9134], ["O", 0.2422, 0.5121, 0.5341], ["Mg", 0.1577, 0.8415, 0.7398], ["O", 0.5003, 0.321, 0.6314], ["Mg", 0.1565, 0.3463, 0.5319], ["Mg", 0.3526, 0.6659, 0.6682], ["Mg", 0.6343, 0.104, 0.5268], ["O", 0.3032, 0.2515, 0.8926], ["Mg", 0.0718, 0.2014, 0.5956], ["O", 0.3082, 0.168, 0.79], ["O", 0.7393, 0.209, 0.4878], ["O", 0.2435, 0.5739, 0.628], ["O", 0.679, 0.996, 0.9568], ["O", 0.8756, 0.4502, 0.7432], ["Hf", 0.4366, 0.8114, 0.874], ["O", 0.7426, 0.9618, 0.5599], ["Hf", 0.3665, 0.9295, 0.6765], ["O", 0.0977, 0.3113, 0.7388], ["O", 0.5178, 0.0317, 0.4851], ["O", 0.3045, 0.0003, 0.955], ["O", 0.7183, 0.6972, 0.5871], ["O", 0.5011, 0.8176, 0.71], ["O", 0.8197, 0.6489, 0.7977], ["Mg", 0.2121, 0.5956, 0.8223], ["Mg", 0.2764, 0.2991, 0.8312], ["Mg", 0.9566, 0.6343, 0.7528], ["O", 0.1008, 0.2642, 0.8323], ["Mg", 0.4232, 0.7015, 0.7597], ["O", 0.613, 0.3715, 0.7198], ["Mg", 0.0885, 0.9492, 0.6515], ["O", 0.5744, 0.6062, 0.784], ["O", 0.0464, 0.7573, 0.9514], ["Mg", 0.8251, 0.8676, 0.5161], ["O", 0.4195, 0.8092, 0.6273], ["O", 0.7701, 0.4597, 0.9553], ["O", 0.9794, 0.8089, 0.6337], ["O", 0.0432, 0.5406, 0.8028], ["O", 0.2173, 0.7677, 0.5572], ["Hf", 0.6943, 0.0124, 0.8905], ["Mg", 0.9883, 0.3522, 0.7913], ["Mg", 0.8442, 0.5573, 0.592], ["O", 0.7889, 0.5189, 0.875], ["O", 0.3101, 0.9526, 0.7381], ["O", 0.8703, 0.0324, 0.8951], ["O", 0.3736, 0.8693, 0.4459], ["O", 0.0494, 0.5164, 0.8921], ["O", 0.7228, 0.7318, 0.4875], ["Mg", 0.4879, 0.9903, 0.9567], ["Mg", 0.5927, 0.7429, 0.6399], ["O", 0.212, 0.7257, 0.4743], ["O", 0.7375, 0.874, 0.7571], ["Mg", 0.643, 0.5594, 0.9125], ["Mg", 0.2293, 0.3896, 0.6271], ["Hf", 0.4786, 0.4311, 0.6849], ["O", 0.1052, 0.9987, 0.8811], ["O", 0.1247, 0.1234, 0.9866], ["O", 0.0423, 0.0111, 0.4867], ["O", 0.0687, 0.3011, 0.6493], ["Mg", 0.1234, 0.1472, 0.7831], ["O", 0.8721, 0.3738, 0.4536], ["O", 0.8804, 0.2907, 0.8744], ["O", 0.0603, 0.0232, 0.5924], ["O", 0.0261, 0.3124, 0.9513], ["O", 0.8658, 0.881, 0.4522], ["O", 0.2355, 0.7432, 0.7874], ["Mg", 0.4903, 0.524, 0.8359], ["Mg", 0.1652, 0.1932, 0.6907], ["Mg", 0.4254, 0.9111, 0.5751], ["Mg", 0.4804, 0.2636, 0.9058], ["O", 0.6202, 0.6206, 0.9781], ["O", 0.2626, 0.7259, 0.8752], ["Mg", 0.3934, 0.1701, 0.6278], ["O", 0.4766, 0.7606, 0.5406], ["Mg", 0.9101, 0.4145, 0.9193], ["O", 0.2566, 0.0644, 0.6536], ["Mg", 0.9786, 0.8995, 0.9121], ["O", 0.5222, 0.5839, 0.6549], ["O", 0.3064, 0.3377, 0.6834], ["O", 0.3665, 0.5601, 0.7209], ["O", 0.4685, 0.7995, 0.9543], ["O", 0.5088, 0.0502, 0.6683], ["Hf", 0.586, 0.3539, 0.5764], ["O", 0.3279, 0.4664, 0.8193], ["O", 0.0064, 0.7705, 0.8631], ["O", 0.5327, 0.5479, 0.4793], ["O", 0.9982, 0.2972, 0.551], ["O", 0.7759, 0.0865, 0.7162], ["Mg", 0.8313, 0.3005, 0.5352], ["O", 0.487, 0.2886, 0.5299], ["Hf", 0.638, 0.9614, 0.7096], ["O", 0.7315, 0.4644, 0.5535], ["O", 0.4895, 0.5236, 0.5633], ["O", 0.9101, 0.538, 0.651], ["Hf", 0.7153, 0.3339, 0.8577], ["O", 0.0476, 0.0478, 0.7047], ["Mg", 0.673, 0.2162, 0.7491], ["O", 0.8803, 0.8852, 0.981], ["Hf", 0.1128, 0.9339, 0.5418], ["O", 0.7077, 0.3336, 0.7965], ["Hf", 0.4031, 0.0156, 0.7869], ["O", 0.3815, 0.3684, 0.9869], ["O", 0.02, 0.5373, 0.4824], ["Mg", 0.3607, 0.1531, 0.5343], ["O", 0.4889, 0.0764, 0.5799], ["O", 0.2926, 0.9793, 0.5339], ["Hf", 0.1555, 0.8673, 0.8369], ["Mg", 0.231, 0.4446, 0.7307], ["O", 0.5436, 0.6651, 0.8727], ["O", 0.0212, 0.5933, 0.582], ["Mg", 0.6507, 0.0524, 0.6101], ["O", 0.6961, 0.8984, 0.6496], ["Hf", 0.6144, 0.6375, 0.5348], ["O", 0.7133, 0.8603, 0.8553], ["Mg", 0.4005, 0.4409, 0.5126], ["O", 0.3191, 0.9589, 0.8457], ["O", 0.2269, 0.5127, 0.9521], ["Mg", 0.1531, 0.6477, 0.9198], ["Mg", 0.8203, 0.8501, 0.6064], ["Hf", 0.673, 0.7658, 0.8035], ["O", 0.5572, 0.0734, 0.7592], ["Mg", 0.9751, 0.1416, 0.8577], ["Hf", 0.0691, 0.6546, 0.6427], ["O", 0.9795, 0.8074, 0.7373], ["O", 0.7075, 0.2148, 0.577], ["Mg", 0.2623, 0.072, 0.8973], ["O", 0.6269, 0.1778, 0.8733], ["Mg", 0.7013, 0.4843, 0.7614], ["Hf", 0.9333, 0.6074, 0.849], ["O", 0.38, 0.3959, 0.4484], ["O", 0.252, 0.2576, 0.5831], ["Hf", 0.101, 0.6428, 0.5266]]}, "structure_after_r2scan": {"lattice_angstrom": [[10.88, 0.0, 0.0], [0.0, 10.88, 0.0], [0.0, 0.0, 31.124]], "sites_fractional": [["Si", 0.9835, 0.9773, 0.4398], ["Si", 0.2773, 0.2805, 0.4401], ["Si", 0.9742, 0.4782, 0.4379], ["Si", 0.2643, 0.7679, 0.4277], ["Si", 0.4796, 0.9816, 0.4381], ["Si", 0.7734, 0.263, 0.441], ["Si", 0.4907, 0.4922, 0.4326], ["Si", 0.7645, 0.7686, 0.4376], ["Si", 0.1247, 0.3752, 0.3963], ["Si", 0.3742, 0.1287, 0.3963], ["Si", 0.1184, 0.8789, 0.391], ["Si", 0.3781, 0.6255, 0.3889], ["Si", 0.6302, 0.3692, 0.3954], ["Si", 0.8794, 0.1242, 0.3964], ["Si", 0.6235, 0.877, 0.3945], ["Si", 0.8722, 0.624, 0.395], ["Si", 0.0024, 0.2489, 0.3509], ["Si", 0.2496, 0.0054, 0.35], ["Si", 0.9973, 0.7469, 0.3494], ["Si", 0.2467, 0.4979, 0.3494], ["Si", 0.5011, 0.2488, 0.3506], ["Si", 0.7516, 0.0019, 0.3509], ["Si", 0.5043, 0.753, 0.3483], ["Si", 0.7482, 0.4993, 0.3502], ["Si", 0.125, 0.125, 0.3059], ["Si", 0.375, 0.375, 0.3059], ["Si", 0.125, 0.625, 0.3059], ["Si", 0.375, 0.875, 0.3059], ["Si", 0.625, 0.125, 0.3059], ["Si", 0.875, 0.375, 0.3059], ["Si", 0.625, 0.625, 0.3059], ["Si", 0.875, 0.875, 0.3059], ["Si", 0.0, 0.0, 0.2622], ["Si", 0.25, 0.25, 0.2622], ["Si", 0.0, 0.5, 0.2622], ["Si", 0.25, 0.75, 0.2622], ["Si", 0.5, 0.0, 0.2622], ["Si", 0.75, 0.25, 0.2622], ["Si", 0.5, 0.5, 0.2622], ["Si", 0.75, 0.75, 0.2622], ["Si", 0.125, 0.375, 0.2185], ["Si", 0.375, 0.125, 0.2185], ["Si", 0.125, 0.875, 0.2185], ["Si", 0.375, 0.625, 0.2185], ["Si", 0.625, 0.375, 0.2185], ["Si", 0.875, 0.125, 0.2185], ["Si", 0.625, 0.875, 0.2185], ["Si", 0.875, 0.625, 0.2185], ["Si", 0.0, 0.25, 0.1748], ["Si", 0.25, 0.0, 0.1748], ["Si", 0.0, 0.75, 0.1748], ["Si", 0.25, 0.5, 0.1748], ["Si", 0.5, 0.25, 0.1748], ["Si", 0.75, 0.0, 0.1748], ["Si", 0.5, 0.75, 0.1748], ["Si", 0.75, 0.5, 0.1748], ["Si", 0.125, 0.125, 0.1311], ["Si", 0.375, 0.375, 0.1311], ["Si", 0.125, 0.625, 0.1311], ["Si", 0.375, 0.875, 0.1311], ["Si", 0.625, 0.125, 0.1311], ["Si", 0.875, 0.375, 0.1311], ["Si", 0.625, 0.625, 0.1311], ["Si", 0.875, 0.875, 0.1311], ["Si", 0.9972, 0.0049, 0.0856], ["Si", 0.2485, 0.2511, 0.09], ["Si", 0.9997, 0.5013, 0.0856], ["Si", 0.2508, 0.7494, 0.0858], ["Si", 0.5029, 0.9953, 0.0874], ["Si", 0.7517, 0.2494, 0.0857], ["Si", 0.4985, 0.5006, 0.0874], ["Si", 0.7534, 0.7457, 0.0878], ["Si", 0.131, 0.3752, 0.0445], ["Si", 0.3711, 0.1229, 0.0484], ["Si", 0.1272, 0.8795, 0.043], ["Si", 0.3769, 0.6242, 0.0411], ["Si", 0.6214, 0.3734, 0.044], ["Si", 0.8738, 0.1308, 0.0375], ["Si", 0.627, 0.8652, 0.0438], ["Si", 0.8752, 0.6271, 0.0399], ["Si", 0.033, 0.2377, 0.9978], ["Si", 0.234, 0.0259, 0.0006], ["Si", 0.984, 0.7802, 0.999], ["Si", 0.278, 0.4721, 0.9996], ["Si", 0.4763, 0.258, 0.0041], ["Si", 0.7649, 0.9729, 0.9996], ["Si", 0.5189, 0.7271, 0.9962], ["Si", 0.7235, 0.5167, 0.0004], ["O", 0.9852, 0.7968, 0.5308], ["Mg", 0.3399, 0.8186, 0.5062], ["Hf", 0.9198, 0.9828, 0.7478], ["O", 0.4869, 0.8286, 0.8089], ["Hf", 0.9792, 0.4079, 0.6929], ["O", 0.092, 0.5476, 0.7045], ["O", 0.5112, 0.1802, 0.9615], ["O", 0.9285, 0.1178, 0.7919], ["O", 0.5559, 0.411, 0.8837], ["O", 0.2458, 0.2473, 0.4897], ["O", 0.5054, 0.9649, 0.8962], ["O", 0.2083, 0.7946, 0.6771], ["O", 0.0993, 0.9567, 0.788], ["Mg", 0.3431, 0.6342, 0.5777], ["Mg", 0.1639, 0.3661, 0.9142], ["O", 0.2426, 0.5122, 0.5347], ["Mg", 0.1577, 0.8361, 0.7407], ["O", 0.4993, 0.3193, 0.6318], ["Mg", 0.1528, 0.3476, 0.5324], ["Mg", 0.3536, 0.6615, 0.6692], ["Mg", 0.6308, 0.1056, 0.527], ["O", 0.3008, 0.2471, 0.8934], ["Mg", 0.0728, 0.1989, 0.5964], ["O", 0.306, 0.1606, 0.7914], ["O", 0.7401, 0.2091, 0.488], ["O", 0.2436, 0.5708, 0.6286], ["O", 0.6784, 0.9923, 0.9572], ["O", 0.8768, 0.4459, 0.7438], ["Hf", 0.4356, 0.8063, 0.8761], ["O", 0.7434, 0.96, 0.5607], ["Hf", 0.3651, 0.9241, 0.6769], ["O", 0.0983, 0.3072, 0.7399], ["O", 0.5229, 0.0255, 0.4846], ["O", 0.3038, 0.9962, 0.9558], ["O", 0.7183, 0.6945, 0.5873], ["O", 0.4995, 0.811, 0.7099], ["O", 0.8179, 0.6425, 0.7981], ["Mg", 0.2116, 0.5916, 0.8237], ["Mg", 0.2736, 0.2934, 0.8318], ["Mg", 0.9567, 0.629, 0.7534], ["O", 0.0976, 0.2601, 0.8329], ["Mg", 0.4231, 0.6975, 0.7603], ["O", 0.6131, 0.3669, 0.7206], ["Mg", 0.0882, 0.9455, 0.6521], ["O", 0.573, 0.6009, 0.7849], ["O", 0.0444, 0.7541, 0.9522], ["Mg", 0.8248, 0.867, 0.5163], ["O", 0.4182, 0.8044, 0.6269], ["O", 0.7678, 0.4572, 0.9558], ["O", 0.9796, 0.8045, 0.6343], ["O", 0.0429, 0.5374, 0.8039], ["O", 0.2175, 0.7672, 0.5574], ["Hf", 0.6931, 0.008, 0.8909], ["Mg", 0.9899, 0.3527, 0.7919], ["Mg", 0.8444, 0.5543, 0.5927], ["O", 0.787, 0.5142, 0.8753], ["O", 0.3113, 0.9467, 0.7388], ["O", 0.8684, 0.029, 0.897], ["O", 0.374, 0.868, 0.4457], ["O", 0.047, 0.5121, 0.8927], ["O", 0.7232, 0.7303, 0.4873], ["Mg", 0.4874, 0.9875, 0.9576], ["Mg", 0.592, 0.739, 0.6403], ["O", 0.212, 0.7246, 0.4742], ["O", 0.7349, 0.8666, 0.7578], ["Mg", 0.641, 0.5548, 0.9126], ["Mg", 0.2319, 0.3855, 0.6284], ["Hf", 0.479, 0.4276, 0.686], ["O", 0.1034, 0.9948, 0.8816], ["O", 0.1263, 0.1233, 0.9867], ["O", 0.0418, 0.01, 0.4864], ["O", 0.0708, 0.2968, 0.6503], ["Mg", 0.12, 0.1411, 0.7841], ["O", 0.8724, 0.3739, 0.4524], ["O", 0.8769, 0.2853, 0.8755], ["O", 0.0609, 0.0201, 0.5926], ["O", 0.0236, 0.3095, 0.9524], ["O", 0.8645, 0.8819, 0.4519], ["O", 0.2353, 0.7384, 0.7887], ["Mg", 0.4877, 0.5185, 0.8358], ["Mg", 0.1664, 0.1889, 0.6918], ["Mg", 0.4247, 0.909, 0.5751], ["Mg", 0.4786, 0.2583, 0.9058], ["O", 0.6196, 0.6188, 0.979], ["O", 0.2616, 0.7193, 0.8762], ["Mg", 0.3971, 0.1649, 0.6302], ["O", 0.4768, 0.7585, 0.5406], ["Mg", 0.9073, 0.4104, 0.9199], ["O", 0.2564, 0.0603, 0.6542], ["Mg", 0.9772, 0.8957, 0.9125], ["O", 0.5233, 0.579, 0.6553], ["O", 0.308, 0.3321, 0.6848], ["O", 0.3676, 0.5557, 0.7218], ["O", 0.4669, 0.7936, 0.9537], ["O", 0.5076, 0.0459, 0.6694], ["Hf", 0.5843, 0.3531, 0.5769], ["O", 0.3255, 0.4604, 0.8179], ["O", 0.0048, 0.7661, 0.8635], ["O", 0.5323, 0.5458, 0.4794], ["O", 0.9964, 0.2952, 0.5524], ["O", 0.7744, 0.0803, 0.7168], ["Mg", 0.8295, 0.297, 0.5369], ["O", 0.4871, 0.2857, 0.5301], ["Hf", 0.6367, 0.956, 0.7104], ["O", 0.7307, 0.4621, 0.5539], ["O", 0.4894, 0.5222, 0.5635], ["O", 0.9117, 0.5327, 0.6516], ["Hf", 0.7131, 0.3291, 0.8582], ["O", 0.0466, 0.0434, 0.7056], ["Mg", 0.6723, 0.2109, 0.7499], ["O", 0.879, 0.883, 0.9823], ["Hf", 0.1122, 0.9322, 0.5419], ["O", 0.708, 0.3291, 0.7972], ["Hf", 0.4021, 0.0089, 0.7879], ["O", 0.3821, 0.3671, 0.9875], ["O", 0.0224, 0.5329, 0.4829], ["Mg", 0.3559, 0.1547, 0.5362], ["O", 0.4877, 0.0741, 0.5806], ["O", 0.2918, 0.9789, 0.5335], ["Hf", 0.1546, 0.8624, 0.8377], ["Mg", 0.2329, 0.4405, 0.7326], ["O", 0.5423, 0.6601, 0.8726], ["O", 0.0213, 0.5914, 0.5823], ["Mg", 0.6509, 0.0491, 0.6104], ["O", 0.6957, 0.8942, 0.6502], ["Hf", 0.6149, 0.6355, 0.5349], ["O", 0.7135, 0.8547, 0.8565], ["Mg", 0.3996, 0.4394, 0.5131], ["O", 0.3182, 0.9523, 0.8473], ["O", 0.2262, 0.5085, 0.9526], ["Mg", 0.1505, 0.6434, 0.9209], ["Mg", 0.8198, 0.8464, 0.607], ["Hf", 0.671, 0.76, 0.8048], ["O", 0.5556, 0.0678, 0.7603], ["Mg", 0.9716, 0.137, 0.8586], ["Hf", 0.0694, 0.6499, 0.6436], ["O", 0.9792, 0.8014, 0.7382], ["O", 0.7052, 0.2133, 0.5778], ["Mg", 0.2608, 0.0673, 0.8978], ["O", 0.6252, 0.1723, 0.8729], ["Mg", 0.7021, 0.4804, 0.7622], ["Hf", 0.9311, 0.6036, 0.8495], ["O", 0.3789, 0.3952, 0.4484], ["O", 0.2511, 0.2565, 0.5831], ["Hf", 0.1012, 0.6412, 0.5272]]}, "definitions": "The barrier for holes is the channel's valence edge less the insulator's, and that for electrons is the insulator's conduction edge less the channel's. By our own rule, the glass's valence edge passes over one filled level for every 20 anions, which in oxides usually puts it 0.2 to 0.7 eV under the highest, and with nitrogen can put it further. Its conduction edge passes over up to as many empty levels that are spread over fewer than ten atoms.", "run_times": ["r²SCAN and HSE06 on the channel's crystal in our DFT code (8 atoms): 26 s on 16 vCPUs (Intel Xeon).", "melt, quench and vibrations of the glass with PET-MAD, 6 runs (115 atoms): 2,476 to 5,601 s each on 4 vCPUs (AMD EPYC).", "r²SCAN relaxation of the glass in our DFT code, 6 runs (115 atoms): 113 to 581 s each on 16 vCPUs (AMD EPYC, Intel Xeon).", "levels of the glass in our DFT code, once with HSE06 and twice with dielectric-dependent PBE0, 6 runs (115 atoms): 352 to 670 s each on 16 vCPUs (AMD EPYC, Intel Xeon).", "melt and quench of the insulator on the channel with PET-MAD, 10 runs (233 atoms): 897 to 1,316 s each on 16 vCPUs (AMD EPYC, Intel Xeon).", "r²SCAN relaxation of the stack in our DFT code, 10 runs (233 atoms): 163 to 387 s each on 16 vCPUs (AMD EPYC, Intel Xeon)."]}